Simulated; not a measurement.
{"formula": "GeTa2O6", "space_group": "Cc", "property": "point defect", "of": {"defect": "interstitial H"}, "method": {"name": "HSE06 supercell at one k-point, with the atoms held where r²SCAN left them after a search in PBEsol, and corrected for its size", "program": "VASP 6.6.1, with our DFT code for the band gap and the permittivities, and pydefect 0.10.1 for the correction", "known_error": "Hydrogen's levels were 0.09 eV from measured ones on average in eight semiconductors, though in wide gaps it came out deep where a shallow state is also seen."}, "notes": ["Charges from +1 to −1 were calculated, in a supercell of 72 atoms whose images lie 10.4 Å apart. There, at one mean-value k-point, away from Γ, VASP relaxed twelve defect structures with PBEsol, and then, with r²SCAN, the best at each charge that the defect held. A relaxation stops, often at its first step in the second functional, once it is predicted to gain under 4 meV more in the first or 8 meV in the second, and that gain is counted. One that runs out of steps may have up to 50 meV left. The size correction (after Kumagai and Oba) uses a static permittivity of 20 to 45 by axis.", "Only its likeliest places were calculated, so a lower one may have been missed. Only the nearest neighbours are listed, so longer bonds may be left out.", "In such a compound of Ta, HSE06's gap may be too wide as well as too narrow, and the levels' depths err with it.", "The remaining notes are on the crystal's structure and ground state.", "The gap in r²SCAN is typically 20 to 30% too narrow, by our tests."], "values": {"host_band_gap_eV": 3.3, "stable_charges": [1, -1], "transition_levels": [{"charges": "+1/-1", "above_valence_band_eV": 2.72, "below_conduction_band_eV": 0.58}]}, "structure": {"cell": {"a": 16.9, "b": 4.856, "c": 5.547, "beta": 90.03}, "sites": [["Ge", "4a", 0, 0.1912, 0], ["Ta", "4a", 0.1637, 0.2474, 0.3718], ["Ta", "4a", 0.3268, 0.2544, 0.0341], ["O", "4a", 0.0618, 0.0775, 0.2991], ["O", "4a", 0.1348, 0.4578, 0.6354], ["O", "4a", 0.2103, 0.0627, 0.0495], ["O", "4a", 0.2738, 0.436, 0.3448], ["O", "4a", 0.3502, 0.044, 0.7607], ["O", "4a", 0.4235, 0.4244, 0.0804]], "relaxed_in": "r²SCAN", "starting_structure": "a guess, made by putting other elements into another crystal's structure, and relaxing or resizing it with learned potentials"}, "ground_state": {"method": "r²SCAN", "program": "our DFT code", "energy_above_hull_meV_per_atom": 18, "magnetic_order": "none"}, "notes_on_the_results": {"notes": ["VASP then ran HSE06 on three of the defect's structures and on the perfect cell, with the atoms held. Those are the states that were stable in r²SCAN or might become so, and the hybrid hasn't tested any other charge. The valence-band top is the perfect cell's highest level, moved by r²SCAN's step from its k-point to the true top, and the gap of 3.3 eV is HSE06's by our DFT code. These values leave out spin–orbit coupling, which narrows the ground state's gap by 0.05 eV.", "As the Fermi level rises through the gap, the defect's charge goes from +1 to −1. (+1/−1) lies 2.72 eV above the valence-band top and 0.58 eV below the conduction-band bottom. It takes more than one electron at once (negative U), and there the charge 0 lies 0.38 eV higher.", "Counting from the valence-band top, the study from r²SCAN's energies, in the same gap, has (+1/−1) at 2.59 eV.", "At a charge of +1, it has 1 O at 1.04 Å. At a charge of −1, it has 1 Ta at 1.81 Å, 1 Ge at 1.91 Å and 2 O at 2.11 Å, and one O atom has moved 0.8 Å away from it."]}, "run_times": {"this_property": ["Our DFT code, r²SCAN single point (18 atoms, 36 k-points): 17 s on 4 vCPUs (Intel Xeon).", "Our DFT code, HSE06 single point with band energies (18 atoms, 36 k-points, bands at 3 k-points): 93 s on 16 vCPUs (Intel Xeon).", "Our DFT code, r²SCAN single point with band energies (18 atoms, 100 k-points, bands at 4 k-points): 64 s on 4 vCPUs (Intel Xeon).", "Our DFT code, r²SCAN DFPT Γ-point phonons, permittivity and Born charges with their ground state (18 atoms, 72 k-points, further k-points of its own for the field's response): 71 s on 16 vCPUs (AMD EPYC).", "pydefect, finite-size charge corrections, 17 runs: 2 to 3 s each on 4 vCPUs, summing to 38 s.", "Its runs, timed or not, include those on the perfect crystal, and the semilocal search for the defect's structures."]}}